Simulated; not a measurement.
{"formula": "SrBi2Ta2O9", "space_group": "Aea2", "property": "piezoelectric response", "method": {"name": "r²SCAN, from the Berry phases and stresses of strained cells, the Born charges and the vibrations at Γ, at 0 K", "program": "dft", "known_error": "In our tests of r²SCAN on three crystals like wurtzite, d₃₃ was 2 to 20% from the measured one, and a soft crystal's coefficients, or those whose electrons' and atoms' parts largely cancel, can be much further off."}, "notes": ["The values leave out spin–orbit coupling."], "values": {"largest_longitudinal_e_C_per_m2": null, "largest_longitudinal_d_pC_per_N": null, "largest_shear_d_pC_per_N": null, "size_of_hydrostatic_d_pC_per_N": null, "largest_longitudinal_g_mV_m_per_N": null, "largest_thickness_coupling_k2_percent": null, "largest_shear_thickness_coupling_k2_percent": null, "largest_clamped_film_e31f_C_per_m2": null, "largest_harvesting_figure_GPa": null, "e_C_per_m2": null, "d_pC_per_N": null}, "structure": {"cell": {"a": 5.554, "b": 25.159, "c": 5.585}, "sites": [["Sr", "4a", 0, 0, 0], ["Bi", "8b", 0.0064, 0.2003, 0.1081], ["Ta", "8b", 0.0004, 0.0833, 0.5016], ["O", "4a", 0, 0, 0.4866], ["O", "8b", 0.0113, 0.158, 0.477], ["O", "8b", 0.2385, 0.424, 0.7305], ["O", "8b", 0.2406, 0.0744, 0.7507], ["O", "8b", 0.2455, 0.2501, 0.8035]], "relaxed_in": "r²SCAN", "starting_structure": "a calculated one from the Alexandria database"}, "ground_state": {"method": "r²SCAN", "program": "dft", "energy_above_hull_meV_per_atom": 5, "magnetic_order": "none"}, "notes_on_the_results": {"notes": ["No reliable coefficients were found. A vibration at Γ is imaginary, at 49i cm⁻¹, so in r²SCAN the crystal would distort, unless zero-point motion or heat holds it. The response to a strain is given only at a minimum. That vibration's kinetic energy is 93% O. Moving the atoms along the vibration at 49i cm⁻¹ would lower the space group to Pc.", "The remaining notes are on the crystal's structure and ground state.", "The crystal lies 5 meV per atom above another structure of this formula, a measured one (COD 1525918) in space group Cmc2_1.", "Without spin–orbit coupling, a wide gap in r²SCAN of an oxide of Bi is typically within about 10% of the measured edge of absorption."]}, "run_times": {"this_property": ["r²SCAN DFPT Γ-point phonons, permittivity and Born charges with their ground state (28 atoms, 48 k-points, further k-points of its own for the field's response): 2.6 min on 16 vCPUs (AMD EPYC)."]}}